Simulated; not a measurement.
{"formula": "LiTaOsGe", "space_group": "F-43m", "property": "refractive index and optical absorption", "method": {"name": "r²SCAN by independent particles, moved to HSE06's gap, without excitons, local fields, phonons or spin–orbit coupling", "program": "dft", "known_error": "In our tests on 54 crystals with direct gaps over 1.2 eV, it missed the refractive index measured below the gap by 3% on average, while Abbe numbers were about a quarter too high, and absorption near the edge was often only half the measured."}, "notes": ["If p, d or f levels of Os form a band edge, spin–orbit coupling mixes them, which can brighten a weak or forbidden transition, though not one that parity forbids.", "The onsets share the error of HSE06's gap. In our tests on 13 compounds of Ru, Rh or Os without moments, to which it gave under 2.3 eV, HSE06's gap was always wider than the measured one, by 0.35 eV on average.", "The remaining notes are on the crystal's structure and ground state.", "In an intermetallic compound, boride, carbide or silicide of a transition metal, the gap in r²SCAN can be too wide as well as too narrow."], "caution": "Some of these results are doubtful; see the notes after them.", "values": {"refractive_index_at_long_wavelengths": 4.24, "electronic_permittivity": 18.0, "refractive_index_at_589_nm": 5.68, "abbe_number": null, "onset_of_direct_absorption_at_1_per_μm_eV": 2.22, "onset_above_band_gap_eV": 1.02, "onset_of_direct_absorption_at_10_per_μm_eV": 2.24, "direct_absorption_at_589_nm_per_μm": 0, "efficiency_of_an_ideal_solar_cell_0.5_μm_thick_by_direct_absorption_percent": 8.2}, "structure": {"cell": {"a": 6.113}, "sites": [["Li", "4a", 0, 0, 0], ["Ta", "4c", 0.25, 0.25, 0.25], ["Os", "4b", 0.5, 0.5, 0.5], ["Ge", "4d", 0.75, 0.75, 0.75]], "relaxed_in": "r²SCAN", "starting_structure": "a calculated one from the Alexandria database"}, "ground_state": {"method": "r²SCAN", "program": "dft", "energy_above_hull_meV_per_atom": 0, "magnetic_order": "none"}, "notes_on_the_results": {"notes": ["Every transition is moved up by 0.31 eV, which makes the least direct gap 2.22 eV, as in HSE06. The band gap in HSE06 is 1.20 eV, and without phonons nothing is absorbed between the two.", "The transition across r²SCAN's least direct gap, at L, is weak: its Kane energy 2|p|²/m is 0.05 eV, as a mean over polarisations. That is summed over the 2 transitions within about 0.03 eV of the lowest. The first transition at that point whose mean Kane energy is 1 eV or more lies 0.59 eV higher. But absorption is strong just above that gap, so the transition across the least direct gap doesn't describe the edge.", "Up to 9 eV, the mean ε₂, smoothed by 0.1 eV, has peaks of 28 at 2.6 eV, 22 at 5.0 eV and 16 at 6.3 eV.", "The index rises by 0.7848 from 656 to 486 nm, for an Abbe number of 6.0, which doesn't count, since the crystal absorbs at or near those wavelengths.", "Sunlight (AM1.5G) offers 40.1 mA/cm² above the band gap of 1.20 eV, of which a film 500 nm thick on a mirror, with no reflection at its front, absorbs 10.3 by direct transitions. With only the radiative loss of a perfect absorber with that gap, a film's efficiency would be 8.2%. With so indirect a gap a real film also absorbs with a phonon's help, as silicon does, and could be far more efficient.", "Spin–orbit coupling, which is left out, narrows the least direct gap by 0.08 eV, and may move the onsets by as much."]}, "run_times": {"this_property": ["HSE06 single point with band energies (4 atoms, 7×7×7 k-mesh, bands at 5 k-points): 12 s on 16 vCPUs (Intel Xeon).", "r²SCAN single point with independent-particle optics (4 atoms, 7×7×7 k-mesh, 46 bands, k·p interpolation between the k-points): 20 s on 4 vCPUs (Intel Xeon).", "r²SCAN single point with independent-particle optics (4 atoms, 7×7×7 k-mesh, 1 k-point for the optics, 17 empty bands): 7 s on 4 vCPUs (Intel Xeon).", "Together these used 5.0 vCPU-minutes."]}}